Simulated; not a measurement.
{"formula": "Ag3MoO3F3", "space_group": "R3", "property": "Bader charges", "method": {"name": "r²SCAN, with Bader's analysis of the density", "program": "our DFT code", "known_error": "In our tests on over 100 crystals, our DFT code's and VASP's mean charges of an element differed by 0.01 e in the median, and by about 0.3 e at most, in perchlorates, where our DFT code's match a calculation with all the electrons."}, "notes": ["A Bader charge is not an oxidation state: in a salt it's usually smaller, and in an alloy it also counts how the atoms share the space.", "Our own script averages the atoms' charges, and gives any maximum of the density on a bond between two like atoms of a non-metal or metalloid to those atoms.", "The remaining notes are on the crystal's structure and ground state.", "r²SCAN puts Cu's and Ag's filled d levels too high, so such a compound's gap is typically 0.8 to 1.5 eV too narrow, and can close."], "values": {"mean_charges_e": {"Ag": 0.79, "Mo": 2.83, "O": -0.99, "F": -0.75}, "mean_basin_volumes_Å3": {"Ag": 18.3, "Mo": 8.8, "O": 12.8, "F": 12.2}}, "structure": {"cell": {"a": 5.918, "c": 13.725}, "sites": [["Ag", "3a", 0, 0, 0], ["Ag", "3a", 0, 0, 0.2258], ["Ag", "3a", 0, 0, 0.4858], ["Mo", "3a", 0, 0, 0.7522], ["O", "9b", 0.0285, 0.2842, 0.8062], ["F", "9b", 0.0928, 0.6929, 0.313]], "relaxed_in": "r²SCAN", "starting_structure": "a calculated one from the Open Quantum Materials Database"}, "ground_state": {"method": "r²SCAN", "program": "our DFT code", "energy_above_hull_meV_per_atom": 0, "magnetic_order": "none"}, "run_times": {"this_property": ["Our DFT code, r²SCAN single point with Bader charges (10 atoms, 7×7×7 k-mesh): 17 s on 4 vCPUs (AMD EPYC)."]}}